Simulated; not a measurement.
{"formula": "LuCuSn", "space_group": "P6_3mc", "property": "relaxed structure and formation energy", "method": {"name": "r²SCAN", "program": "dft", "known_error": "On alloys and other crystals with few anions or none in our tests, it missed measured formation enthalpies by 0.05 eV per atom and volumes by 1.5% on average. Its competing phases and elements may have used one too. Put on one zero, their energies agreed within 0.13 meV per atom in nine of ten, but about one magnetic run in fifty ended in another state."}, "notes": ["A learned potential took the relaxation's first steps, and DFT finished it. No distortion of lower symmetry was looked for, except any that an order of spins or orbitals brings, so the crystal may be unstable against one.", "The values with spin–orbit coupling rest on a further run, with no atom moved. All the others leave it out.", "The hull is built from a list of measured and predicted phases of these elements, in the same method. Most of those were relaxed by a learned potential and then loosely by DFT, which in a few left the potential's cell as it was.", "In our tests the cohesive energies of 22 transition metals missed by 0.4 eV per atom on average, and a compound carries its elements' errors in proportion.", "The states at the Fermi level are averaged over about 0.1 eV.", "The formation energy is relative to hcp Lu (ferromagnetic in r²SCAN, unlike the real metal; the moments lower it by about 25 meV per atom), fcc Cu and grey Sn.", "A real form can lie above another if it is made at high pressure or temperature. DFT can also misrank two forms, as r²SCAN puts rutile above anatase, and hcp Co above bcc.", "r²SCAN puts grey tin, the reference for Sn, about 0.1 eV per atom too far below white tin, the metal (against the real difference in Mehl et al., arXiv:2010.07168). So a metal's formation energy can be about 0.1 eV too high for each Sn atom, as our fit to measured intermetallics also finds, with a wide scatter. That changes its energy above the hull only where elemental Sn is a competing phase."], "values": {"formation_energy_eV_per_atom": -0.603, "energy_above_hull_meV_per_atom": 14, "cohesive_energy_eV_per_atom": 4.43, "band_gap_eV": 0.0, "states_at_fermi_level_per_eV_per_atom": 0.12, "unenhanced_sommerfeld_coefficient_mJ_per_K2_per_mol_of_atoms": 0.29, "density_g_per_cm3": 9.69, "volume_Å3_per_atom": 20.4, "magnetic_order": "none", "formation_energy_with_spin_orbit_eV_per_atom": -0.603, "band_gap_with_spin_orbit_eV": 0.0, "states_at_fermi_level_with_spin_orbit_per_eV_per_atom": 0.12, "dimensions_of_bonding": 3, "is_polar": true, "nearest_neighbours_Å": {"Cu–Sn": 2.67, "Lu–Cu": 2.84}, "neighbours": {"Lu": "6 Cu (3 at 2.84 and 3 at 3.49 Å), 6 Sn (3 at 3.05 and 3 at 3.21 Å) and 2 Lu at 3.56 Å", "Cu": "4 Sn (3 at 2.67 and 1 at 2.84 Å) and 6 Lu (3 at 2.84 and 3 at 3.49 Å)", "Sn": "4 Cu (3 at 2.67 and 1 at 2.84 Å) and 6 Lu (3 at 3.05 and 3 at 3.21 Å)"}, "lowest_mixture_of_other_formulas": [{"formula": "Lu3Cu4Sn4", "space_group": "C2/m", "share_of_atoms": 0.642, "formation_energy_eV_per_atom": -0.472, "structure_is_from": "the Materials Project"}, {"formula": "Lu4Sn3", "space_group": "I-43d", "share_of_atoms": 0.233, "formation_energy_eV_per_atom": -0.732, "structure_is_by_analogy": true}, {"formula": "LuCu4", "space_group": "C2/m", "share_of_atoms": 0.125, "formation_energy_eV_per_atom": -0.222, "structure_is_by_analogy": true}], "energy_above_that_mixture_meV_per_atom": -101}, "structure": {"cell": {"a": 4.457, "c": 7.114}, "sites": [["Lu", "2a", 0, 0, 0], ["Cu", "2b", "1/3", "2/3", 0.1679], ["Sn", "2b", "1/3", "2/3", 0.7689]], "relaxed_in": "r²SCAN", "before_relaxation": {"source": "a calculated one from the Materials Project", "space_group": "P6_3mc", "cell": {"a": 4.45, "c": 7.115}, "sites": [["Lu", "2a", 0, 0, 0], ["Cu", "2b", "1/3", "2/3", 0.1671], ["Sn", "2b", "1/3", "2/3", 0.7691]]}}, "notes_on_the_results": {"notes": ["The crystal lies 14 meV per atom above another structure of this formula, one built by analogy with a form of LuAuSn, in space group F-43m. That structure has a formation energy of −0.617 eV per atom and 21.2 Å³ per atom, and is listed with 3 atoms in its primitive cell. On its own mesh of k-points, that structure's gap is zero in r²SCAN.", "The relaxed crystal is itself among the listed phases, one from the Materials Project, and the Materials Project or the COD lists a sample in its space group.", "No lower state came from starting with parallel spins.", "Its electrons could fill whole bands, but these overlap the next by at least 1.06 eV."]}, "run_times": {"relaxation_and_ground_state": ["r²SCAN single point, 5 runs (6 atoms): from 12 s (320 k-points, light settings) to 24 s (847 k-points) on 4 vCPUs (AMD EPYC), summing to 84 s.", "r²SCAN relaxation (6 atoms, 486 k-points, 5 steps): 21 s on 4 vCPUs (AMD EPYC).", "r²SCAN single point with band energies (6 atoms, 486 k-points, bands at 155 k-points): 27 s on 4 vCPUs (AMD EPYC).", "r²SCAN single point with density of states (6 atoms, 196 k-points, 1,568-point k-mesh for the density of states): 22 s on 4 vCPUs (AMD EPYC).", "r²SCAN+SOC single point with density of states (6 atoms, 196 k-points, 1,568-point k-mesh for the density of states): 21 s on 16 vCPUs (AMD EPYC).", "Together these used 16 vCPU-minutes."]}}